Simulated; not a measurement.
{"formula": "Mn3FeCl8", "space_group": "C2/m", "property": "band gap", "method": {"name": "HSE06, without phonons or spin–orbit coupling", "program": "our DFT code", "known_error": "In our tests on 44 magnetic insulators of 3d metals, HSE06 missed the measured gap, mostly an edge of absorption, by 0.7 eV on average, and was usually too wide."}, "notes": ["Whether the gap is direct is judged in the zone of the magnetic cell, which is twice as large as the crystal's primitive cell and folds its bands.", "Excitations within a partly filled d shell can absorb light far below this gap.", "The remaining notes are on the crystal's structure and ground state.", "r²SCAN+U+rVV10 can choose the wrong magnetic order, or give one to a crystal that really has none.", "With a U, an order of the d orbitals can distort a crystal far more than it really does."], "values": {"band_gap_eV": 3.63, "gap_type": "indirect", "least_direct_gap_eV": 3.67, "sizes_of_the_largest_moments_within_atomic_spheres_μB": {"Mn": 4.5, "Fe": 3.64}}, "structure": {"cell": {"a": 12.399, "b": 7.31, "c": 7.191, "beta": 123.81}, "sites": [["Mn", "2a", 0, 0, 0], ["Mn", "4f", 0.25, 0.25, 0.5], ["Fe", "2b", 0, 0.5, 0], ["Cl", "4i", 0.2453, 0, 0.2512], ["Cl", "4i", 0.2557, 0, 0.749], ["Cl", "8j", 0.0027, 0.2554, 0.244]], "relaxed_in": "r²SCAN+U+rVV10 (U = 1.7 eV on Mn and 2.5 eV on Fe)", "starting_structure": "a calculated one from the Alexandria database"}, "ground_state": {"method": "r²SCAN+U+rVV10", "program": "our DFT code", "energy_above_hull_meV_per_atom": 1, "band_gap_eV": 3.08, "magnetic_order": "antiferromagnetic"}, "repeats": [{"of": "a hybrid functional", "report": ["VASP repeated HSE06 on the ground state's structure, at the same band edges, and found a gap of 3.63 eV. It ran on a coarse k-mesh. Its gap is corrected by the change in our DFT code's from that mesh to a finer one, which is under 0.01 eV and is included in that figure.", "Moments in HSE06: Mn1 4.50 (4.49 before), Mn2 4.50 (4.49 before), Fe 3.64 (3.63 before) μB, with a net moment of 0.00 μB per formula unit."], "run_times": {"this_calculation": ["Our DFT code, HSE06 single point with band energies (24 atoms, 3 k-points, bands at 2 k-points, spin-polarised): 15 s on 16 vCPUs (AMD EPYC)."]}}], "notes_on_the_results": {"notes": ["The remaining notes are on the crystal's structure and ground state.", "The crystal's structure is within 0.1 Å of space group R-3m.", "The crystal's relaxation began in space group R-3m with 12 atoms in the primitive cell, and didn't keep that symmetry."]}, "run_times": {"this_property": ["Our DFT code, HSE06 single point with band energies (24 atoms, 15 k-points, bands at 6 k-points, spin-polarised): 51 s on 16 vCPUs (AMD EPYC)."]}}